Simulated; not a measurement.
{"formula": "SnGe2Te3", "space_group": "Immm", "property": "Bader charges", "method": {"name": "r²SCAN+rVV10, with Bader's analysis of the density", "program": "our DFT code", "known_error": "In our tests on over 100 crystals, our DFT code's and VASP's mean charges of an element differed by 0.01 e in the median, and by about 0.3 e at most, in perchlorates, where our DFT code's match a calculation with all the electrons."}, "notes": ["A Bader charge is not an oxidation state: in a salt it's usually smaller, and in an alloy it also counts how the atoms share the space.", "Our own script averages the atoms' charges, and gives any maximum of the density on a bond between two like atoms of a non-metal or metalloid to those atoms.", "Electrons between the atoms, as in an electride, count as an atom's unless the density has a maximum there.", "The values leave out spin–orbit coupling."], "caution": "The crystal's structure or ground state is in some doubt; see the notes after the results.", "structure": {"cell": {"a": 4.287, "b": 6.089, "c": 12.898}, "sites": [["Sn", "2a", 0, 0, 0], ["Ge", "4i", 0, 0, 0.3347], ["Te", "2d", 0.5, 0, 0.5], ["Te", "4j", 0.5, 0, 0.1762]], "relaxed_in": "r²SCAN+rVV10", "starting_structure": "a calculated one from the Alexandria database"}, "values": {"mean_charges_e": {"Sn": 0.69, "Ge": 0.44, "Te": -0.52}, "mean_basin_volumes_Å3": {"Sn": 24.4, "Ge": 20.8, "Te": 34.1}}, "ground_state": {"method": "r²SCAN+rVV10", "program": "our DFT code", "energy_above_hull_meV_per_atom": 47, "magnetic_order": "none"}, "notes_on_the_results": {"notes": ["The remaining notes are on the crystal's structure and ground state.", "Another structure of this formula, one from OQMD in space group P-3m1, lies 7 meV per atom below the crystal.", "The ground state's bands, in r²SCAN+rVV10, touch or overlap only slightly, and that functional can close a real gap."]}, "run_times": {"this_property": ["Our DFT code, r²SCAN+rVV10 single point with Bader charges (6 atoms, 240 k-points): 16 s on 4 vCPUs (AMD EPYC)."]}}